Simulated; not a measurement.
{"formula": "K3Ti2Cl9", "space_group": "Cmc2_1", "property": "relaxed structure and formation energy", "method": {"name": "r²SCAN+U+rVV10 (U = 1.4 eV on Ti)", "program": "dft", "known_error": "On oxides and halides with a U in our tests, it missed measured formation enthalpies by 0.03 eV per atom and volumes by 2% on average. Its competing phases and elements may have used any of our builds. Put on one zero, their energies agreed within 0.13 meV per atom in nine of ten, but about one magnetic run in fifty ended in another state."}, "notes": ["A learned potential took the relaxation's first steps, and DFT finished it. No distortion of lower symmetry was looked for, except any that an order of spins or orbitals brings, so the crystal may be unstable against one.", "The hull is built from a list of measured and predicted phases of these elements, in the same method. Most of those were relaxed by a learned potential and then loosely by DFT, which in a few left the potential's cell as it was.", "The energies of the metals with a U, and of O₂, F₂ and Cl₂, each have a shift that is fitted to measured formation enthalpies.", "A label such as K1 counts that element's sites, in the structure's order.", "The formation energy is relative to bcc K, Ti's fitted energy and Cl₂'s fitted energy.", "In our tests on five chlorides and bromides, the gap in r²SCAN with a U was up to 1.5 eV too narrow.", "r²SCAN+U+rVV10 can choose the wrong magnetic order, or give one to a crystal that really has none.", "A U can give moments to a compound with one d electron that really has none, as it does the metal SrVO₃, and VO₂, whose ions really pair.", "With a U, an order of the d orbitals can distort a crystal far more than it really does."], "caution": "Some of these results are doubtful; see the notes after them.", "values": {"formation_energy_eV_per_atom": -2.073, "energy_above_hull_meV_per_atom": 10, "band_gap_eV": 1.53, "gap_is_direct": false, "least_direct_gap_eV": 1.55, "density_g_per_cm3": 2.43, "volume_Å3_per_atom": 25.92, "magnetic_order": "antiferromagnetic", "kind_of_order_is_decided_in_this_method": false, "net_moment_μB_per_formula_unit": 0.0, "dimensions_of_bonding": 3, "is_polar": true, "nearest_neighbours_Å": {"Ti–Cl": 2.31, "K–Cl": 3.19}, "neighbours": {"K1": "12 Cl at 3.30 to 3.80 Å [KCl₁₂ anticuboctahedron]", "K2": "11 Cl at 3.33 to 3.70 Å [1 more Cl at 4.14 Å]", "K3": "10 Cl at 3.19 to 3.51 Å [2 more Cl at 3.99 Å]", "Ti1 and Ti2": "6 Cl at 2.31 to 2.55 Å [TiCl₆ octahedron, angles 81 to 98°]", "Cl1, Cl2, Cl5 and Cl6": "1 Ti at 2.31 to 2.38 Å and 4 K at 3.19 to 3.80 Å", "Cl3 and Cl4": "2 Ti at 2.52 to 2.55 Å (81° apart) and 3 K at 3.44 to 3.70 Å"}, "shortest_distances_of_other_pairs_Å": {"Ti–Ti": 3.28, "K–Ti": 3.93}, "lowest_mixture_of_other_formulas": [{"formula": "K3TiCl6", "space_group": "P2_1/c", "share_of_atoms": 0.714, "formation_energy_eV_per_atom": -2.157, "structure_is_from": "the Materials Project"}, {"formula": "TiCl3", "space_group": "P-1", "share_of_atoms": 0.286, "formation_energy_eV_per_atom": -1.898, "structure_is_from": "the Materials Project"}], "energy_above_that_mixture_meV_per_atom": 10}, "measured": ["Measured on K3Ti2Cl9 (phase not stated): density 2.33 g/cm³."], "structure": {"cell": {"a": 6.86, "b": 12.024, "c": 17.6}, "sites": [["K", "4a", 0, 0.007, 0], ["K", "4a", 0, 0.3071, 0.3158], ["K", "4a", 0, 0.3547, 0.6818], ["Ti", "4a", 0, 0.3295, 0.0931], ["Ti", "4a", 0, 0.3549, 0.9075], ["Cl", "4a", 0, 0.1558, 0.1575], ["Cl", "4a", 0, 0.1977, 0.8279], ["Cl", "4a", 0, 0.498, 0.5116], ["Cl", "8b", 0.2399, 0.2592, 0.9945], ["Cl", "8b", 0.2454, 0.0999, 0.6645], ["Cl", "8b", 0.2482, 0.4459, 0.841]], "relaxed_in": "r²SCAN+U+rVV10 (U = 1.4 eV on Ti)", "before_relaxation": {"source": "a guess, made by putting other elements into another crystal's structure, and relaxing or resizing it with learned potentials", "space_group": "P6_3/mmc", "cell": {"a": 7.019, "c": 17.125}, "sites": [["K", "2b", 0, 0, 0.25], ["K", "4f", "1/3", "2/3", 0.0635], ["Ti", "4f", "1/3", "2/3", 0.6687], ["Cl", "6h", 0.5003, 0.0006, 0.25], ["Cl", "12k", 0.1721, 0.3442, 0.5918]]}}, "notes_on_the_results": {"notes": ["The crystal's relaxation began in space group P6_3/mmc with 28 atoms in the primitive cell, and didn't keep that symmetry.", "Through its 6 Cl, each Ti shares a face with 1 Ti. That count leaves out K.", "No other structure of this formula was found to lie lower.", "The magnetic order is undecided, since the lowest states are too close to rank with confidence.", "Occupations of the d shells' natural orbitals, out of 1 for each spin, with U = 1.4 eV on Ti: Ti2, majority 0.99, 0.27, 0.24, 0.12, 0.11 and minority 0.23, 0.22, 0.10 × 2, 0.07; Ti1, majority 0.97, 0.27, 0.25, 0.12, 0.11 and minority 0.24, 0.23, 0.10 × 2, 0.08.", "The electrons with a U may settle in several states, and this is the lowest that a search found in this cell. The orbitals with a U have less symmetry than the starting structure, and the atoms were free to follow.", "The band gap is indirect, from the zone-boundary point k = (0, 1, 0.5) to Γ. The least direct gap lies at the zone-boundary point k = (0, 1, 0). Here k is in the reciprocal axes of the conventional cell."]}, "run_times": {"relaxation_and_ground_state": ["The learned potential PET-MAD, first guess at the structure, which DFT may not use (28 atoms): 16 s on 4 vCPUs (AMD EPYC).", "r²SCAN+U+rVV10 single point (28 atoms, 32 k-points, spin-polarised): 58 s on 16 vCPUs (Intel Xeon).", "r²SCAN+U+rVV10 search for the lowest filling of the orbitals, 2 runs (28 atoms, spin-polarised, light settings): 32 min (4 k-points) and 53 min (9 k-points) on 4 vCPUs (Intel Xeon).", "r²SCAN+U+rVV10 search for the lowest filling of the orbitals (28 atoms, 9 k-points, spin-polarised, light settings): 48 s on 16 vCPUs (Intel Xeon).", "r²SCAN+U+rVV10 single point, 24 runs (spin-polarised): from 17 s (28 atoms, 12 k-points, light settings) to 1.9 min (28 atoms, 72 k-points) on 16 vCPUs, summing to 19 min.", "r²SCAN+U+rVV10 single point (28 atoms, 12 k-points, light settings): 36 s on 4 vCPUs (Intel Xeon).", "r²SCAN+U+rVV10 relaxation, 2 runs (28 atoms, spin-polarised): 52 s (16 k-points, 5 steps) and 5.1 min (32 k-points, 13 steps) on 16 vCPUs (Intel Xeon).", "r²SCAN+U+rVV10 single point with band energies, 2 runs (28 atoms, 72 k-points, spin-polarised): 92 s (bands at 18 k-points) and 2.2 min (bands at 33 k-points) on 16 vCPUs (Intel Xeon).", "Together these used 14 vCPU-hours."]}}